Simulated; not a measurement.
{"formula": "Hf3Co2Si3", "space_group": "Cmcm", "property": "vacancy", "of": {"defect": "Co vacancy", "charge": 0}, "method": {"name": "r²SCAN supercell, relaxed in a fixed cell", "program": "dft", "known_error": "In 25 pure metals the vacancy's energy was 0.3 eV from the measured one on average and up to 1.1 eV off; no alloy or metallic compound was checked, and of magnetic compounds only two oxides, whose O vacancies were 0.3 and 0.9 eV too high."}, "notes": ["It is in a ferromagnetic supercell of 80 atoms that repeats every 9.9 Å.", "In the compound the chemical potential of Co is at most its element's, and wherever it is lower, the vacancy costs less by as much.", "The values leave out spin–orbit coupling.", "The remaining notes are on the crystal's structure and ground state.", "r²SCAN puts the magnetic metals Cr, Fe and Co too low in energy beside many of their compounds, so one that has been made can seem unstable, most of all where that element is among its competing phases.", "r²SCAN can give a metal moments that are too large, or that the real one lacks, and can choose the wrong order."], "caution": "The crystal's structure or ground state is in some doubt; see the notes after the results.", "values": {"formation_energy_with_its_atom_put_in_its_element_eV": 1.68, "the_same_with_no_atom_moved_eV": 1.92, "element_as": "ferromagnetic fcc Co (space group Fm-3m, lower in r²SCAN than its usual form)", "change_of_net_moment_muB": -1.2}, "structure": {"cell": {"a": 3.817, "b": 9.865, "c": 12.755}, "sites": [["Hf", "4c", 0, 0.1334, 0.25], ["Hf", "8f", 0, 0.4238, 0.1164], ["Co", "8f", 0, 0.2796, 0.5805], ["Si", "4c", 0, 0.8334, 0.25], ["Si", "8f", 0, 0.1108, 0.0424]], "relaxed_in": "r²SCAN", "starting_structure": "a calculated one from the Materials Project"}, "ground_state": {"method": "r²SCAN", "program": "dft", "energy_above_hull_meV_per_atom": 11, "magnetic_order": "ferromagnetic", "kind_of_order_is_decided_in_this_method": false}, "notes_on_the_results": {"notes": ["Relaxing moves the nearest atoms: 4 Si by between 0.14 Å inwards and 0.06 Å outwards.", "A learned potential (PET-OMat) gave DFT its first guess, and found no other low minimum by pushing the atoms around this vacancy.", "The remaining notes are on the crystal's structure and ground state.", "The magnetic order is undecided, since the lowest states are too close to rank with confidence."]}, "run_times": {"this_property": ["The learned potential PET-OMat, relaxations of a supercell with a vacancy (79 atoms, 1 defect position): 20 s on 16 vCPUs (Intel Xeon).", "r²SCAN relaxation in a fixed cell, 2 runs (3×3×3 k-mesh, spin-polarised, 5 steps): 9.9 min (80 atoms) and 14 min (79 atoms) on 16 vCPUs (Intel Xeon).", "r²SCAN single point, 2 runs (16 atoms, spin-polarised): 28 s (135 k-points) and 3.1 min (720 k-points) on 4 vCPUs (Intel Xeon 6975P-C).", "r²SCAN single point, 2 runs (79 atoms, spin-polarised): 7.1 min (3×3×3 k-mesh) and 30 min (144 k-points) on 16 vCPUs (Intel Xeon).", "Together these used 16 vCPU-hours.", "Its runs, timed or not, include those on the perfect crystal, but not any shared ones behind its element's energy."]}}